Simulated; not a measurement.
{"step": "AlHI* → AlH* + I*", "face": "η₂-CuAl(001)", "about": "Part of a network of reactions for the thermal atomic layer deposition of CuAl on itself. The slab was cut from the crystal at rev-vdW-DF2's lattice (a = 12.064, b = 4.085, c = 6.914 Å), and is 11.3 Å thick, with its lowest 70% of atoms held and Al and Cu outermost. That cell is monoclinic, with β = 124.9°. In rev-vdW-DF2 it had the lowest surface energy of 43 endings of 6 low-index faces that aren't polar, each in its smallest cell, at chemical potentials midway between those of the film's equilibria with its two neighbouring solids. In rev-vdW-DF2's tests of this slab with Cl, CO and an adatom, a finer k-mesh than the energies' moved an energy of adsorption by up to 0.02 eV (1.6%), a wider cell (where the site was the same) by 0.01 eV (1.1%), and more held layers by 0.05 eV (3.6%), where the percentages are of those energies' mean size. The film is taken to be this form of the crystal, though it may grow in another, or be amorphous.", "method": "Plane-wave PAW DFT in our DFT code. rev-vdW-DF2 made the structures and vibrations, from starts that learned potentials proposed, and r²SCAN+rVV10, optB88-vdW and RPBE are single points on those structures. optB88-vdW is close kin to rev-vdW-DF2, so their agreement shows little, and RPBE has no dispersion, so it binds large fragments too weakly. A star marks what is adsorbed. Each fragment is alone in its cell on a clean face, where a film that grows is crowded and rough. Energies are electronic, with no zero-point energy unless they say so. The slab is Al60Cu55, with its lowest 80 atoms held, in a cell of 1.23 nm² by 27.5 Å, with a dipole correction. Its k-mesh is 2×2 shifted for structures and 3×3 shifted for energies, which are extrapolated from a Gaussian smearing of 0.2 eV. Each energy had a search for lower electronic states. rev-vdW-DF2's also tested for a magnet, and the other methods have spin only where it found one. Wavenumbers are with the slab held still, so by the reduced mass the stretch of a bond to one of its atoms is too low, by up to about half where that atom is much the lighter. Reactants and products are each at their lowest found, and apart, from runs that aren't among those timed here. Atoms count as bonded within 1.22 times the sum of their covalent radii plus 0.1 Å, and hollows of different stacking aren't told apart.", "search": "The learned potential PET-MAD began 18 scans and 40 guesses with the bonds half made, and refined the lowest, which it also tried at 24 other places. Another learned potential climbed from 32 copies of the lowest tops. DFT tried 3 of the lowest paths, and a lower one may exist. Moves between sites and conformers are taken to be faster than the step. One calculator jumped between all these structures, which is the likely cause of any warning on its trajectory's energy.", "known_errors": ["Against 15 barriers of small molecules on Ru, Rh, Ir and NiAl, derived from measurements (three are those of functionals that match molecular beams, one of them RPBE), the mean absolute error was 0.41 eV (46% of the mean size) in rev-vdW-DF2, 0.50 (55%) in r²SCAN+rVV10, 0.35 (39%) in optB88-vdW and 0.16 (18%) in RPBE. On average rev-vdW-DF2 put the 7 from the gas 0.56 eV (77%) too low, the 5 splittings on the surface 0.29 eV (31%) too low and the 3 recombinations 0.28 eV (22%) too high. In rev-vdW-DF2, 29 differences between them of over 0.2 eV (0.87 on average) were 58% off, and 86% had the right sign. So rev-vdW-DF2 missed our pass mark (0.2 eV and 25%, with differences under 50% off and 85% right in sign). RPBE met it. Trends between faces are barely tested. No measured case had a halogen, a precursor or a large ligand, or was on Mo or a silicide.", "In all 26 whole reactions that were checked against tabulated enthalpies (of metal halides, carbonyls and RuO₄), all four methods put the way from the gaseous precursor to the film too far uphill, by a mean 1.6 to 1.9 eV a molecule (47% to 57% of the mean size). Their spread doesn't show this error, and how it's shared among the steps is unknown.", "A random 162 steps were searched again on PET-MAD alone, about three times as hard and from another seed. In rev-vdW-DF2 its top was over 0.1 eV lower (about 14% of a typical barrier) in 24, and that much higher in 11. Only 10 of the lower ones were converged saddles that lead to the products, and those were at most 0.5 eV lower.", "As a test of the program alone, VASP made r²SCAN+rVV10 single points on the same structures for 1099 steps of smaller fragments without spin. Its barriers differed from our DFT code's by a mean 0.004 eV (0.6% of their mean size), and by at most 0.03."], "outcome": "The top is a saddle that was converged on DFT's forces, with a negative curvature along its mode. DFT relaxations from its two sides gave the structures before and after it. Those could stop at 0.05 eV/Å, so either may be a shelf and no true minimum.", "top_above_the_reactants_eV": {"rev-vdW-DF2": 0.26, "r²SCAN+rVV10": 0.39, "optB88-vdW": 0.25, "RPBE": 0.31, "range": "0.14 eV, 46% of their mean size (0.14 eV without RPBE)"}, "reaction_energy_eV": {"rev-vdW-DF2": -0.19, "r²SCAN+rVV10": -0.02, "optB88-vdW": -0.23, "RPBE": -0.16, "range": "0.21 eV, 140% of their mean size (0.21 eV without RPBE)", "signs": "too near zero to tell"}, "rates": {"about": "By transition-state theory, at kT/h over the highest in free energy of the top and the two sides, with no tunnelling, diffusion or count of equivalent paths. Where two fragments meet, a constant is per site, and is to be multiplied by both coverages. The adsorbate's atoms vibrate harmonically on a rigid slab, with imaginary modes and those under 50 cm⁻¹ raised to that, which understates the entropy of what is loosely bound.", "°C": [200, 300, 400], "forward": {"rev-vdW-DF2_zero_point_change_to_the_top_eV": -0.01, "rev-vdW-DF2_prefactor_over_the_top_at_300_°C_per_s": "2.4e+12", "log10_rate_constant_per_s": {"rev-vdW-DF2": [9.6, 10.1, 10.4], "r²SCAN+rVV10": [8.3, 9.0, 9.5], "optB88-vdW": [9.7, 10.2, 10.5], "RPBE": [9.1, 9.7, 10.1], "range": [1.4, 1.2, 1.0], "range_without_RPBE": [1.4, 1.2, 1.0]}}, "backward": {"rev-vdW-DF2_zero_point_change_to_the_top_eV": 0.0, "rev-vdW-DF2_prefactor_over_the_top_at_300_°C_per_s": "1.8e+12", "log10_rate_constant_per_s": {"rev-vdW-DF2": [7.4, 8.3, 8.9], "r²SCAN+rVV10": [7.9, 8.6, 9.2], "optB88-vdW": [7.1, 8.0, 8.6], "RPBE": [7.2, 8.1, 8.7], "range": [0.8, 0.6, 0.6], "range_without_RPBE": [0.8, 0.6, 0.6]}}}, "in_rev-vdW-DF2": {"apart": {"AlHI*": "Al to 3 Al and 2 Cu; H to 1 Al; I to 1 Al", "AlH*": "Al to 3 Al and 2 Cu; H to 1 Al", "I*": "I to 2 Al"}, "along_the_path": {"before": {"eV_against_the_top_on_the_structures_mesh": -0.18, "parting_Al1–I3_Å": 2.66, "bonded": "Al to 3 Al and 2 Cu; H to 1 Al; I to 1 Al"}, "top": {"eV_against_the_top_on_the_structures_mesh": 0.0, "parting_Al1–I3_Å": 3.19, "bonded": "Al to 3 Al and 2 Cu; H to 1 Al; I to 1 Al"}, "after": {"eV_against_the_top_on_the_structures_mesh": -0.25, "parting_Al1–I3_Å": 4.58, "bonded": "Al to 3 Al and 2 Cu; H to 1 Al; I to 1 Al"}}, "at_the_top": {"bonds_to_the_slab_Å": {"Al1–Cu(s)": [2.55, 2.76], "Al1–Al(s)": [2.58, 2.76, 2.89], "H2–Al(s)": [1.75], "I3–Al(s)": [2.78]}, "own_bonds_Å": {"Al1–H2": 1.72, "Al1–I3": 3.19}, "bader_charge_e": -0.72, "bader_charges_e": {"Al1": 0.76, "H2": -0.83, "I3": -0.65}, "work_function_eV": {"clean": 4.09, "with_it": 4.4}, "d_band_centre_of_the_bonded_atoms_when_clean_eV": -3.59, "largest_move_of_a_slab_atom_Å": 0.27, "wavenumbers_cm-1": "37i 40 90 130 185 219 566 1093 1360", "structure_Å": "Al1 0.00 0.00 1.56; H2 0.93 1.44 1.63; I3 2.85 -1.00 2.57; Cu(s) 0.21 0.03 -1.19; Al(s) 1.38 2.04 0.04; Cu(s) -0.88 -1.84 0.03; Al(s) 1.67 -1.69 0.16; Al(s) -2.10 0.50 0.16"}}, "run_times": ["a search for a fragment's poses with the learned potential PET-MAD (118 atoms): 205 s on 16 vCPUs (AMD EPYC).", "a search for a step's saddles with the learned potential PET-MAD (118 atoms): 440 s on 16 vCPUs (AMD EPYC).", "rev-vdW-DF2 search for a saddle and its ends in our DFT code, with the learned potential PET-MAD choosing the steps (118 atoms): 1,135 s on 16 vCPUs (AMD EPYC).", "rev-vdW-DF2 relaxation of a slab in our DFT code (115 atoms): 109 s on 16 vCPUs (Intel Xeon).", "rev-vdW-DF2 single point on a slab in our DFT code, with a search for lower electronic states, 3 runs (115 to 118 atoms): 61 to 716 s each on 16 vCPUs (Intel Xeon).", "r²SCAN+rVV10 single point on a slab in our DFT code, with a search for lower electronic states, 2 runs (115 to 118 atoms): 171 to 503 s each on 16 vCPUs (AMD EPYC, Intel Xeon).", "optB88-vdW single point on a slab in our DFT code, with a search for lower electronic states, 2 runs (115 to 118 atoms): 231 to 266 s each on 16 vCPUs (Intel Xeon).", "RPBE single point on a slab in our DFT code, with a search for lower electronic states, 2 runs (115 to 118 atoms): 43 to 92 s each on 16 vCPUs (AMD EPYC, Intel Xeon).", "searches for saddles and their ends with a learned potential, and not DFT (118 atoms): 19 s on one shared H100.", "rev-vdW-DF2 force constants of an adsorbate by finite differences in our DFT code (118 atoms): 1,108 s on 16 vCPUs (Intel Xeon)."]}